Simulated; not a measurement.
{"formula": "MgAlCrO4", "space_group": "Imma", "property": "magnetic ordering temperature, exchange couplings and magnons", "method": {"name": "r²SCAN+U (U = 1 eV on Cr) fit to collinear orders' energies, with a classical Monte Carlo", "program": "The DFT code and UppASD 6.0.2", "known_error": "On oxides and fluorides with a U it was mostly too low, and came within a quarter of the measured ordering temperature for 7 of 9 in our first test but only 1 of 11 in a second, where it gave 0.1 to 2 times the measured one, and it was far too high for a ferromagnetic iodide."}, "notes": ["These values belong to the calculated collinear order, which may well not be the real one, and another order would have others.", "The couplings are from the energies of collinear orders, with the relaxed crystal held. 15 runs were made, in cells of up to 28 atoms. The k-meshes have 32 to 64 points.", "The Curie–Weiss temperature is much rougher than an ordering temperature, and can have the wrong sign where couplings compete.", "A coupling's neighbours are the number of such pairs that an atom of its first site has, on average.", "With the same couplings, quantum spins S would have mean-field and Curie–Weiss temperatures (S + 1)/S times as large as these classical ones.", "With a U the couplings and magnons may still be too strong. Classical spins order too low, which can hide that in the temperature.", "The remaining notes are on the crystal's structure and ground state.", "In our tests on oxides, the gap in r²SCAN with a U missed measured ones by 0.5 eV on average, and was about as often too wide as too narrow.", "r²SCAN+U can choose the wrong magnetic order, or give one to a crystal that really has none."], "caution": "Some of these results are doubtful; see the notes after them.", "values": {"neel_temperature_K": 17, "mean_field_temperature_K": 69, "curie_weiss_temperature_K": -78, "model_keeps_the_order": null, "magnon_bandwidth_meV": null, "mean_spins_with_what_they_induce_μB": {"Cr": 3.0}, "chief_couplings": [{"pair": "Cr–Cr", "distance_Å": 2.91, "neighbours": 2, "spins": "opposed", "J_meV": -8.8}, {"pair": "Cr–Cr", "distance_Å": 5.04, "neighbours": 4, "spins": "parallel", "J_meV": -0.08}, {"pair": "Cr–Cr", "distance_Å": 5.76, "neighbours": 2, "spins": "parallel", "J_meV": -0.12}, {"pair": "Cr–Cr", "distance_Å": 5.82, "neighbours": 6, "spins": "67% opposed", "J_meV": -0.32}, {"pair": "Cr–Cr", "distance_Å": 5.82, "neighbours": 4, "spins": "opposed", "J_meV": -0.06}, {"pair": "Cr–Cr", "distance_Å": 6.46, "neighbours": 4, "spins": "opposed", "J_meV": 0.04}]}, "structure": {"cell": {"a": 5.765, "b": 5.825, "c": 8.265}, "sites": [["Mg", "4e", 0, 0.25, 0.6254], ["Al", "4c", 0.25, 0.25, 0.25], ["Cr", "4a", 0, 0, 0], ["O", "8h", 0, 0.0296, 0.2412], ["O", "8i", 0.2331, 0.25, 0.0198]], "relaxed_in": "r²SCAN+U (U = 1 eV on Cr)", "starting_structure": "a calculated one, made by putting other elements into a structure from the Materials Project or the Crystallography Open Database and relaxing it with the learned potential PET-OMat"}, "ground_state": {"method": "r²SCAN+U", "program": "dft", "energy_above_hull_meV_per_atom": 2, "magnetic_order": "antiferromagnetic"}, "notes_on_the_results": {"notes": ["They are fitted to E = −Σ J e·e over pairs of unit vectors, so a positive J favours parallel spins. There are 7 couplings, out to 6.5 Å, which take in those of longer bonds. The fit misses the energies by 0.01 meV per spin, where those energies span 19 meV per spin.", "All of one atom's couplings add up to: Cr +17.8 meV. In such a sum each counts as positive where it favours this order. In the model, parallel spins lie 19 meV per spin above this order, with the structure held.", "Cooled in UppASD, the model ends in a spiral or canted state, 0.01 meV per spin below this order. That gain is 0.1% of the cooled state's energy. In that state the Cr–Cr pairs at 5.76 Å that are parallel in this order have a mean cosine of +0.31, and the Cr–Cr pairs at 5.82 Å that are opposed in this order have a mean cosine of −0.81. The gain is under twice what the fit misses its own energies by, so it doesn't show which state is really lower.", "In a classical Monte Carlo (UppASD) the cooled state orders at 17 K, against 69 K in mean field. That state isn't the collinear order that was calculated, but is nearly level with it and has no net moment either, so its temperatures are taken for the crystal's."]}, "run_times": {"this_property": ["r²SCAN+U single point, 14 runs (spin-polarised): from 9 s (14 atoms, 4×4×4 k-mesh) to 27 s (28 atoms, 32 k-points) on 4 vCPUs (AMD EPYC), summing to 4.2 min.", "r²SCAN+U single point (28 atoms, 32 k-points, spin-polarised): 15 s on 16 vCPUs (AMD EPYC).", "UppASD, classical Heisenberg Monte Carlo temperature scan with the model's ground state and spin waves (4 spins and 44 couplings per cell, supercells of some thousands of spins): 47 s on 16 vCPUs (AMD EPYC).", "Together these used 33 vCPU-minutes."]}}